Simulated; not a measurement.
{"fragment": "O", "formula": "O", "covered_by": "dmpd*, 2 in the cell, or 1.3 a nm²", "abbreviations": {"dmpd": "2,4-dimethylpentadienyl, C7H11"}, "face": "Ru(0001)", "about": "Part of a network of reactions for the thermal atomic layer deposition of Ru on itself. The slab was cut from the crystal at rev-vdW-DF2's lattice (a = 2.711, c = 4.276 Å), and is 6.4 Å thick, with its lowest 50% of atoms held. In rev-vdW-DF2's tests of this slab with Cl, CO and an adatom, a finer k-mesh than the energies' moved an energy of adsorption by up to 0.01 eV (0.5%), a wider cell (where the site was the same) by 0.01 eV (0.6%), and more held layers by 0.07 eV (3.3%), where the percentages are of those energies' mean size.", "method": "Plane-wave PAW DFT in our DFT code. rev-vdW-DF2 made the structures and vibrations, from starts that learned potentials proposed, and r²SCAN+rVV10, optB88-vdW and RPBE are single points on those structures. optB88-vdW is close kin to rev-vdW-DF2, so their agreement shows little. RPBE has no dispersion, so it binds large fragments too weakly, to the slab and to each other. A star marks what is adsorbed. Energies are electronic, with no zero-point energy unless they say so. PET-MAD ran with D3 dispersion. The slab is Ru100, with its lowest 50 atoms held, in a cell of 1.59 nm² by 25 Å, with a dipole correction. Its k-mesh is 2×2 shifted for structures and 3×3 shifted for energies, which are extrapolated from a Gaussian smearing of 0.2 eV. Each energy had a search for lower electronic states. rev-vdW-DF2's also tested for a magnet, and the other methods have spin only where it found one. In a bond or a structure the slab's atoms are marked (s) and the layer's (l), and z is from the slab's highest atom under the layer alone. Atoms count as bonded within 1.22 times the sum of their covalent radii plus 0.1 Å, and hollows of different stacking aren't told apart. Wavenumbers are with the slab held still, so by the reduced mass the stretch of a bond to one of its atoms is too low, by up to about half where that atom is much the lighter. The layer is held still too, so the stretch of a heavy atom's bond to one of its light atoms can be several times too low. The layer's copies are spectators, and whatever the equation names is added to them. Every structure has that same count, which stay whole on the slab but are arranged anew, and its energy is taken against the layer alone, as its own search arranged it, which needn't be the lowest way. What is added can squeeze the spectators into the rest of a small cell, which can cost more than on a wide face at this coverage. Only a metal atom that is added, bare or in a complex, may bond to spectators, and not if one of its ligands is their like. Any other bond to one counts as another species, and so as another step. Whether such a layer would form, or last at a process's temperature, isn't tested here.", "the_layer_alone_in_rev-vdW-DF2": {"copies_by_their_bonds": {"C to 1 Ru (×3); C to 3 Ru (×2); H to 1 Ru": 2}}, "known_errors": ["Against 9 binding energies of H, O and small molecules on Ru, Rh and Ir, derived from measurements, the mean absolute error was 0.33 eV (29% of the mean size) in rev-vdW-DF2, 0.49 (43%) in r²SCAN+rVV10, 0.33 (29%) in optB88-vdW and 0.29 (25%) in RPBE. In rev-vdW-DF2, all of them were too strong. RPBE's error is mostly that of NH₃ and two alkanes, which it binds too weakly or not at all. In rev-vdW-DF2, 7 differences between them of over 0.2 eV (0.61 on average) were 25% off, and 100% had the right sign. So rev-vdW-DF2 missed our pass mark (0.2 eV and 25%, with differences under 50% off and 85% right in sign). Trends between faces are barely tested. No measured case had a halogen, a precursor or a large ligand, or was on Mo or a compound.", "That check is of clean faces. Among spectators only two values were checked, water's binding among O on Ru and CO's barrier to burning among O on Rh (with 0.44 of a layer, against the measured 0.5), and the mean absolute error was 0.18 eV (20% of the mean size) in rev-vdW-DF2, 0.33 (37%) in r²SCAN+rVV10, 0.18 (21%) in optB88-vdW and 0.27 (30%) in RPBE. These are too few for a pass.", "A lower arrangement may exist. A fragment that is no step's reactant has seldom had such a start.", "Of 161 random states and tops on covered faces, a search twice as long from another seed found one lower by over 0.1 eV for 29 (18%), by 1.12 eV at most, and only a higher one for 25. It found one for 1 of the 2 that had none.", "In 14 random cases with no spin in the narrower cells, VASP's r²SCAN+rVV10 gave the saddles' heights over their two ends within 0.008 eV of this program's on average (1.0% of their mean size), and 0.04 eV at worst."], "search": "The learned potential PET-MAD relaxed 73 starts, and then 32 changes to the lowest. Some were set aside, as a spectator broke up (7 starts). Another learned potential relaxed the lowest again. DFT relaxed 5 of the proposed structures.", "reaction": "H2O(g) → O* + H2(g)", "its_energy_eV": {"covered": {"rev-vdW-DF2": -0.59, "r²SCAN+rVV10": -0.67, "optB88-vdW": -0.63, "RPBE": -0.15, "range": "0.52 eV, 102% of their mean size (0.08 eV without RPBE)", "signs": "agree"}, "clean": {"rev-vdW-DF2": -0.63, "r²SCAN+rVV10": -0.72, "optB88-vdW": -0.68, "RPBE": -0.18}}, "rise_from_the_clean_face_eV": {"rev-vdW-DF2": 0.04, "r²SCAN+rVV10": 0.05, "optB88-vdW": 0.05, "RPBE": 0.03, "range": "0.02 eV, of values near zero (0.01 eV without RPBE)", "signs": "too near zero to tell"}, "in_rev-vdW-DF2": {"bonded": "O to 3 Ru", "bonded_on_the_clean_face": "O to 3 Ru", "bonds_to_the_slab_Å": {"O1–Ru(s)": [2.0, 2.0, 2.0]}, "bader_charge_e": -0.88, "work_function_eV": {"the_layer_alone": 3.85, "with_it": 3.86}, "wavenumbers_cm-1": "375 380 469", "to_the_nearest_spectators_Å": ["O1–H(l) 4.04", "O1–C(l) 4.73"], "structure_Å": "O1 0.00 0.00 1.08; Ru(s) -1.40 -0.81 -0.09; Ru(s) 1.41 -0.84 -0.06; Ru(s) -0.02 1.63 -0.07; H(l) -3.39 1.95 2.09; C(l) -4.09 -2.31 1.64"}, "notes": ["Some of the clean face's values are from a cell of another width."], "run_times": ["a search for a fragment's layers with the learned potential PET-MAD (244 atoms): 5,777 s on 16 vCPUs (AMD EPYC).", "anneals by molecular dynamics, and relaxations with a learned potential, and not DFT (136 atoms): 109 s on one shared H100.", "relaxations with a learned potential, and not DFT, 2 runs (136 to 137 atoms): 1 to 2 s each on one shared H100.", "rev-vdW-DF2 relaxation of a slab in our DFT code, 9 runs (136 to 137 atoms): 234 to 873 s each on 16 vCPUs (AMD EPYC, Intel Xeon).", "rev-vdW-DF2 single point on a slab in our DFT code, with a search for lower electronic states, 4 runs (136 to 137 atoms): 92 to 1,298 s each on 16 vCPUs (AMD EPYC, Intel Xeon).", "a search for a fragment's poses with the learned potential PET-MAD (101 atoms): 40 s on 16 vCPUs (AMD EPYC).", "a search for a fragment's poses among spectators with the learned potential PET-MAD (137 atoms): 371 s on 16 vCPUs (Intel Xeon).", "r²SCAN+rVV10 single point on a slab in our DFT code, with a search for lower electronic states, 2 runs (136 to 137 atoms): 489 to 721 s each on 16 vCPUs (AMD EPYC, Intel Xeon).", "optB88-vdW single point on a slab in our DFT code, with a search for lower electronic states, 2 runs (136 to 137 atoms): 145 to 382 s each on 16 vCPUs (AMD EPYC, Intel Xeon).", "RPBE single point on a slab in our DFT code, with a search for lower electronic states, 2 runs (136 to 137 atoms): 117 to 301 s each on 16 vCPUs (AMD EPYC, Intel Xeon).", "rev-vdW-DF2 force constants of an adsorbate by finite differences in our DFT code (137 atoms): 227 s on 16 vCPUs (AMD EPYC)."]}